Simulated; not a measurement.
{"formula": "ScZrTe4", "space_group": "P2/m", "property": "plasma frequency and Fermi velocity", "method": {"name": "r²SCAN+rVV10", "program": "Our DFT code and BoltzTraP2 26.3.1", "known_error": "In our tests on 28 metals, its plasma frequencies missed the measured ones by 13% in the median and were mostly too high, most of all in the magnets Fe and FeSn, at 1.7 and 2.6 times the measured."}, "notes": ["BoltzTraP2 interpolated the bands from 819 irreducible k-points. The sums over the Fermi surface are at 300 K, without spin–orbit coupling. The plasma frequency is Drude's, unscreened. All electrons are taken to have one mean free path λ, which isn't calculated. Correlations that make electrons heavier are left out."], "values": {"plasma_frequency_eV": 3.28, "rms_fermi_velocity_1e5_m_per_s": 5.99, "resistivity_times_mean_free_path_1e-16_ohm_m2": 28.9, "lowest_plasma_frequency_eV": 2.62, "highest_plasma_frequency_eV": 3.59, "resistivity_times_mean_free_path_along_best_axis_1e-16_ohm_m2": 24.3, "resistivity_times_mean_free_path_along_worst_axis_1e-16_ohm_m2": 43.8}, "structure": {"cell": {"a": 6.651, "b": 3.987, "c": 6.912, "beta": 90.09}, "sites": [["Sc", "1a", 0, 0, 0], ["Zr", "1f", 0, 0.5, 0.5], ["Te", "2m", 0.2652, 0, 0.3342], ["Te", "2n", 0.2627, 0.5, 0.8325]], "relaxed_in": "r²SCAN+rVV10", "starting_structure": "a calculated one from the Alexandria database"}, "ground_state": {"method": "r²SCAN+rVV10", "program": "our DFT code", "energy_above_hull_meV_per_atom": 62, "magnetic_order": "none"}, "repeats": [{"of": "a sum over the Fermi surface", "report": ["Fermi surface at 300 K, on the structure that our DFT code relaxed, by BoltzTraP2 on VASP's bands in r²SCAN+rVV10 without spin–orbit coupling.", "The plasma frequency is 3.60 eV along b, 3.53 at 5° from the normal to the ab plane and 2.63 at 5° from a, with a root mean square of 3.28. The root-mean-square velocity is 6.00 × 10⁵ m/s. On its own k-mesh and at 300 K, this sum has 0.35 states per eV and atom at the Fermi level.", "With one mean free path for all electrons, the resistivity times that path is 24.3 × 10⁻¹⁶ Ω m² along b, 25.3 at 4° from the normal to the ab plane and 43.4 at 4° from a, with a harmonic mean of 28.9.", "Each run chooses its own uniform k-mesh, which here has 3,060 points, so part of any difference from another run may be the mesh's."], "run_times": {"this_calculation": ["BoltzTraP2, band interpolation and Boltzmann transport, 3 runs (6 atoms, 4 bands): from 5 s (117 irreducible k-points) to 6 s (819 irreducible k-points) on 4 vCPUs (AMD EPYC), summing to 17 s."]}}], "notes_on_the_results": {"notes": ["The plasma frequency is 3.59 eV along b, 3.53 at 5° from the normal to the ab plane and 2.62 at 5° from a, with a root mean square of 3.28. On their own k-mesh, these sums have 0.35 states per eV and atom at the Fermi level.", "The resistivity times λ is 24.3 × 10⁻¹⁶ Ω m² along b, 25.2 at 4° from the normal to the ab plane and 43.8 at 4° from a, with a harmonic mean of 28.9."]}, "run_times": {"this_property": ["Our DFT code, r²SCAN+rVV10 single point with band energies, 5 runs (6 atoms, 224 k-points): from 7 s (bands at 117 k-points) to 15 s (bands at 819 k-points) on 16 vCPUs (AMD EPYC), summing to 53 s.", "BoltzTraP2, band interpolation and Boltzmann transport, 3 runs (6 atoms): from 5 s (4 bands, 117 irreducible k-points) to 6 s (5 bands, 308 irreducible k-points) on 4 vCPUs (AMD EPYC), summing to 16 s.", "Together these used 15 vCPU-minutes."]}}